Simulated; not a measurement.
{"formula": "AlTi4N3", "space_group": "P6_3/mmc", "property": "the optical frequencies, with the atoms that move in each", "method": {"name": "lattice dynamics at Γ, starting from the crystal as relaxed in BEEF-vdW", "program": "VASP 6.6.1", "run_in": "BEEF-vdW", "as_run": ["VASP calculated the vibrations at Γ from displacements in BEEF-vdW, for the relaxed crystal."], "in_general": "The harmonic frequencies at the zone centre of the primitive cell are calculated in the ground state's own method and magnetic order, for a metal or an insulator. They leave out the longitudinal shift, anharmonicity and the rest of the zone, so they can't show that a crystal is stable. Against 15 or more crystals' measurements, r²SCAN's and HSE06's highest frequency was typically 2 or 3% off, more if soft. Our DFT code gives the force constants, or VASP the forces on displaced atoms, from which our own scripts take them. The scripts impose the crystal's symmetry and the acoustic sum rule, and find the modes."}, "notes": ["VASP calculated the vibrations at Γ from displacements in BEEF-vdW, for the relaxed crystal."], "structure": {"cell": {"a": 2.993, "c": 23.486}, "sites": [["Al", "2c", "1/3", "2/3", 0.25], ["Ti", "4e", 0, 0, 0.1546], ["Ti", "4f", "1/3", "2/3", 0.054], ["N", "2a", 0, 0, 0], ["N", "4f", "1/3", "2/3", 0.6055]], "relaxed_in": "BEEF-vdW", "starting_structure": "a measured one from the Crystallography Open Database"}, "values": {"lowest_optical_vibration_at_Γ_in_cm⁻¹": 68, "highest_vibration_at_Γ_without_the_longitudinal_shift_in_cm⁻¹": 591}, "notes_on_the_results": {"notes": ["Optical vibrations at Γ in cm⁻¹, each with the element that has the largest share of its kinetic energy: 68 (×2, 81% Ti), 95 (×2, 63% Ti), 104 (81% Ti), 138 (×2, 88% Ti), 151 (66% Ti), 157 (×2, 62% Al), 181 (×2, 61% Al), 205 (×2, 97% Ti), 212 (×2, 71% Ti), 219 (88% Ti), 225 (×2, 100% Ti), 226 (×2, 90% Ti), 272 (48% Ti), 329 (58% Al), 337 (96% Ti), 373 (56% Ti), 389 (100% Ti), 400 (83% Ti), 482 (×2, 89% N), 482 (×2, 89% N), 541 (82% N), 542 (83% N), 554 (88% N), 556 (88% N), 562 (×2, 89% N), 564 (×2, 89% N), 573 (×2, 88% N), 575 (×2, 88% N), 582 (95% N), 591 (95% N).", "Each element's frequency in cm⁻¹, if one of its atoms moved in every primitive cell, all in step, with the other atoms held, as a root mean square over sites and directions: Al 224, Ti 263 and N 518. That leaves out the forces between an atom and its own copies, the nearest 3.0 Å away, so an atom that moved alone could be far faster. The root mean square of all the frequencies at Γ, with the three acoustic ones as zero, is 376 cm⁻¹."]}, "run_times": {"this_calculation": ["VASP, BEEF-vdW forces in one displaced cell for Γ phonons, 9 runs (16 atoms, 867 k-points): 11 to 23 min each on 16 vCPUs, summing to 2.7 h."]}}